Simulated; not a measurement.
{"formula": "C2H10ClN2O2P", "space_group": "P2_1", "property": "refractive index and optical absorption", "method": {"name": "r²SCAN+rVV10 by independent particles, moved to HSE06's gap, without excitons, local fields, phonons or spin–orbit coupling", "program": "dft", "known_error": "In our tests on three crystals of molecules or rare-gas atoms the refractive index was 6 to 9% too high, partly because their relaxed cells are denser than the measured ones."}, "notes": ["The onsets rest on HSE06's gap, which is too narrow in such crystals, and leave out excitons, which lower a real edge and so take back much of that error, or reverse it. In our two tests, that gap lay 0.3 and 0.4 eV above the measured edge of absorption.", "The remaining notes are on the crystal's structure and ground state.", "In a crystal of molecules, the gap in r²SCAN+rVV10 was typically 35 to 45% narrower than by G₀W₀ in our tests."], "structure": {"cell": {"a": 4.925, "b": 7.549, "c": 8.3, "beta": 94.92}, "sites": [["C", "2a", 0.1198, 0, 0.2765], ["C", "2a", 0.1798, 0.3788, 0.2945], ["H", "2a", -0.0322, 0.8968, 0.2889], ["H", "2a", 0.051, 0.5555, 0.1167], ["H", "2a", 0.1105, 0.0415, 0.1505], ["H", "2a", 0.154, 0.0452, 0.7299], ["H", "2a", 0.1685, 0.8838, 0.8735], ["H", "2a", 0.2747, 0.4757, 0.3792], ["H", "2a", 0.3344, 0.3345, 0.2167], ["H", "2a", 0.3869, 0.8454, 0.4245], ["H", "2a", 0.4489, 0.8437, 0.2296], ["H", "2a", 0.4631, 0.5237, 0.6533], ["P", "2a", 0.0513, 0.19, 0.4042], ["O", "2a", 0.2206, 0.1704, 0.5629], ["O", "2a", 0.2536, 0.7087, 0.5938], ["N", "2a", 0.0411, 0.9708, 0.8062], ["N", "2a", 0.3929, 0.9239, 0.3226], ["Cl", "2a", 0.4002, 0.6797, 0.0141]], "relaxed_in": "r²SCAN+rVV10", "starting_structure": "a measured one from the Crystallography Open Database"}, "values": {"refractive_index_at_long_wavelengths": 1.66, "electronic_permittivity": 2.74, "refractive_index_at_589_nm": 1.67, "refractive_index_at_589_nm_by_polarisation": {"along b": 1.66, "at 41° from c": 1.68, "at 46° from a": 1.68}, "birefringence_at_long_wavelengths": 0.017, "birefringence_at_589_nm": 0.018, "abbe_number": 59, "onset_of_direct_absorption_at_1_per_μm_eV": 6.91, "onset_above_band_gap_eV": 0.01, "onset_of_direct_absorption_at_10_per_μm_eV": 7.36, "direct_absorption_at_589_nm_per_μm": 0, "efficiency_of_an_ideal_solar_cell_0.5_μm_thick_by_direct_absorption_percent": 0.0}, "ground_state": {"method": "r²SCAN+rVV10", "program": "dft", "energy_above_hull_meV_per_atom": 89, "magnetic_order": "none"}, "notes_on_the_results": {"notes": ["Every transition is moved up by 0.95 eV, which makes the least direct gap 6.91 eV, as in HSE06. That is also its band gap.", "The transition across r²SCAN+rVV10's least direct gap, at Γ, is weak: its Kane energy 2|p|²/m is 0.82 eV, as a mean over polarisations. The first transition at that point whose mean Kane energy is 1 eV or more lies 0.46 eV higher.", "Some polarisation reaches 1 per μm at 6.91 eV, and at 7.26 eV all of them do, a spread of 0.36 eV. The first polarisation lies along b and the last at 5° from a, 90° apart.", "Up to 14 eV, the mean ε₂, smoothed by 0.1 eV, has peaks of 1.5 at 7.9 eV and 4.0 at 11.9 eV."]}, "run_times": {"this_property": ["HSE06 single point with band energies (36 atoms, 16 k-points, bands at 5 k-points): 20 s on 16 vCPUs (AMD EPYC).", "r²SCAN+rVV10 single point with independent-particle optics (36 atoms, 54 k-points, 137 bands, k·p interpolation between the k-points): 25 s on 16 vCPUs (AMD EPYC).", "r²SCAN+rVV10 single point with independent-particle optics (36 atoms, 54 k-points, 1 k-point for the optics, 60 empty bands): 17 s on 16 vCPUs (AMD EPYC).", "Together these used 17 vCPU-minutes."]}}